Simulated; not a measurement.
{"formula": "Ti2Ni", "space_group": "Fd-3m", "property": "surface energy and work function", "of": {"face": "(1 0 0)", "terminations": ["Ti, with 4 Ti at 0.71 Å beneath it as cut", "2 Ni, with 2 Ti at 0.38 Å beneath it as cut"]}, "method": {"name": "r²SCAN on a slab", "program": "dft", "known_error": "In our r²SCAN tests on four faces of Fe and Ni, work functions were 0.25 to 1.0 eV too low, and Fe's mean surface energy matched measurement; other magnets' are untested."}, "notes": ["The slab was started in the crystal's magnetic order, and no other was tried at the face.", "The surface stress is rough: in our test on one face of a metal, it went from 0.8 to 1.9 N/m with the mesh and the thickness.", "The cut breaks 28.5 Ti–Ti (2.90 to 2.99 Å), 25.3 Ti–Ni (2.49 to 2.89 Å) and 6.3 Ni–Ni (2.91 Å) bonds per nm², for the two new faces together.", "The slab's two sides differ, so its energy and stress are their means, and any pair of numbers is in the order of the terminations.", "The slab is bare and stoichiometric. A learned potential (PET-OMat) chose its cut and starting positions, from which r²SCAN relaxed it, with its middle held. A reconstruction may have been missed, and no other thickness was tried."], "caution": "Some of these results are doubtful; see the notes after them.", "structure": {"origin_choice": 2, "cell": {"a": 11.24}, "sites": [["Ti", "16c", 0, 0, 0], ["Ti", "48f", 0.4385, 0.125, 0.125], ["Ni", "32e", 0.2165, 0.2165, 0.2165]], "relaxed_in": "r²SCAN", "starting_structure": "a measured one from the Crystallography Open Database", "slab": {"atoms": 48, "thickness_A": 11.2, "surface_cell": {"a": 7.95, "b": 7.95, "gamma": 90.0}}}, "values": {"mean_surface_energy_J_per_m2": 2.28, "work_function_eV": [3.81, 3.99], "mean_tensile_surface_stress_averaged_over_directions_N_per_m": 1.2, "outer_atoms_move_out_from_slab_middle_A": [{"Ti": -0.27}, {"Ni": -0.31}]}, "ground_state": {"method": "r²SCAN", "program": "dft", "energy_above_hull_meV_per_atom": 0, "magnetic_order": "ferromagnetic", "kind_of_order_is_decided_in_this_method": false}, "notes_on_the_results": {"notes": ["Another cut of this face gives 2.23 J/m².", "Another cut of this face, which the learned potential puts about as low or lower, wasn't calculated to the end or failed a check.", "The remaining notes are on the crystal's structure and ground state.", "The magnetic order is undecided, since the lowest states are too close to rank with confidence. DFT often gives a metal weak moments that the real one lacks, so this one's may not be real."]}, "run_times": {"this_property": ["The learned potential PET-OMat, first guess at the structure, which DFT may not use (24 atoms): 8 s on 4 vCPUs (AMD EPYC).", "The learned potential PET-OMat, screening and relaxations of candidate slabs, 3 runs (at most 96 atoms): from 79 s (1 face) to 2.7 min (5 faces) on 16 vCPUs, summing to 5.6 min.", "r²SCAN relaxation in a fixed cell, 7 runs (spin-polarised, cell with vacuum): from 12 min (48 atoms, 25 k-points, 6 steps) to 5.0 h (96 atoms, 15 k-points, 8 steps) on 16 vCPUs, summing to 17 h.", "r²SCAN relaxation in a fixed cell (48 atoms, 25 k-points, spin-polarised, cell with vacuum, 7 steps): 34 min on 32 vCPUs (Intel Xeon).", "r²SCAN single point, 10 runs (spin-polarised): from 4.5 min (24 atoms, 490 k-points) to 2.2 h (24 atoms, 595 k-points) on 16 vCPUs, summing to 5.4 h.", "r²SCAN single point, 8 runs (spin-polarised): from 8.5 min (24 atoms, 595 k-points) to 2.6 h (48 atoms, 280 k-points) on 32 vCPUs, summing to 6.9 h.", "Together these used 605 vCPU-hours.", "These runs were for 8 cuts of its faces together."]}}